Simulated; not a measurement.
{"formula": "Sr2Ge3O8", "space_group": "C2/m", "property": "point defect", "of": {"defect": "As on Ge's site", "site": ["Ge", "2a", 0, 0, 0]}, "method": {"name": "r²SCAN supercell at one k-point, searched from several starting structures in PBEsol, corrected for its size, and set against HSE06's band edges", "program": "VASP 6.6.1, with our DFT code for the band edges and the permittivity, and pydefect 0.10.1 for the correction"}, "notes": ["Charges from +1 to −1 were calculated, in a supercell of 78 atoms whose images lie 9.9 Å apart. There, at one mean-value k-point, away from Γ, VASP relaxed twelve defect structures with PBEsol, and then, with r²SCAN, the best at each charge that the defect held. A relaxation stops, often at its first step in the second functional, once it is predicted to gain under 4 meV more in the first or 8 meV in the second, and that gain is counted. One that runs out of steps may have up to 50 meV left. The size correction (after Kumagai and Oba) uses a static permittivity of 8.1 to 15.4 by axis. Of two sites it is on the one that is lowest at a charge of +1, by 0.18 eV in PBEsol. Its other charges were started only there, and on another site its levels may differ.", "The remaining notes are on the crystal's structure and ground state.", "The gap in r²SCAN is typically 20 to 30% too narrow, by our tests."], "caution": "Some of these results are doubtful; see the notes after them.", "structure": {"cell": {"a": 11.768, "b": 5.973, "c": 4.969, "beta": 109.83}, "sites": [["Sr", "4i", 0.2778, 0, 0.8312], ["Ge", "2a", 0, 0, 0], ["Ge", "4h", 0, 0.2639, 0.5], ["O", "4i", 0.0936, 0, 0.3969], ["O", "4i", 0.3983, 0, 0.5256], ["O", "8j", 0.0904, 0.218, 0.8828]], "relaxed_in": "r²SCAN", "starting_structure": "a calculated one from the Alexandria database"}, "values": {"host_band_gap_eV": 4.67, "stable_charges": null, "transition_levels": [{"charges": "+1/0", "above_valence_band_eV": null, "below_conduction_band_eV": null}, {"charges": "0/-1", "above_valence_band_eV": null, "below_conduction_band_eV": null}], "formation_energy_with_fermi_level_at_valence_band_top_eV": {"+1": -2.21, "0": null, "-1": 6.45}, "formation_energy_with_fermi_level_in_mid_gap_eV": 0.12, "growth_for_these_energies": {"favours_the_defect": "most", "chemical_potentials_from_elements_at_0_K_eV": {"As": 0.0, "Ge": -0.93}, "in_equilibrium_with": ["the phases into which the crystal would decompose, in its place", "elemental As", "solid SrGeO₃ from the Materials Project", "solid SrGe₄O₉ from the Materials Project", "solid Sr₃(AsO₄)₂ from the Materials Project"]}, "unpaired_electrons": {"+1": 0, "0": 1, "-1": 0}}, "ground_state": {"method": "r²SCAN", "program": "our DFT code", "energy_above_hull_meV_per_atom": 51, "magnetic_order": "none"}, "notes_on_the_results": {"notes": ["Aligned by the mean electrostatic potential, HSE06's valence-band top lies 0.86 eV below r²SCAN's, and its conduction-band bottom 0.32 eV above r²SCAN's, whose gap is 3.49 eV with the supercell's settings. Unless it is said below, a deep level stays put while those edges move, so its depth changes by that edge's shift.", "The charges' crossing (+1/−1) lies 4.33 eV above the valence-band top.", "At a charge of +1, it has 6 O at 1.83 to 1.86 Å, where Ge had 6 O at 1.90 Å. At a charge of −1, it has 6 O at 2.01 to 2.23 Å, where Ge had 6 O at 1.90 Å. At a charge of 0 the defect has the localised electron. 30% of its orbital is on one As, with 60% in all on six O nearby. The As's 6 bonds to O, of 1.83 to 1.86 Å, lengthen by between 0.10 and 0.14 Å.", "These energies put the crystal 51 meV per atom above its competing phases of other formulas, so it is taken as level with them, which narrows the chemical potentials' range or fixes them.", "The following capture's numbers are only for information, and aren't settled, since the energy of one of its two charges isn't. At a charge of 0 the defect can capture a hole from the valence-band top, which frees 4.05 eV. The atoms then move, by 1.8 amu^½ Å in mass-weighted distance, and give 1.58 eV to phonons, so the emission peaks at 2.47 eV. Of that relaxation, 0.39 eV is the correction for the cell's size, mostly for the ions' polarisation beyond it. The motion and its forces are only those within the cell. By the forces that set off that motion, the phonons' mean energy is 68 meV, and so the Huang–Rhys factor is 23. That makes the band 0.77 eV wide at half its height in the cold, and 0.83 eV at 300 K. The two states' parabolas cross 0.96 eV up, which is the classical barrier to capture without light. Any error in HSE06's gap passes into these energies.", "At a charge of 0 the electron is loosely trapped. In our tests such ones came out up to 1.1 eV deeper than in HSE06, so that charge's energy and levels aren't settled.", "These numbers aren't settled, and are only for information. The charges that came out stable are +1, 0 and −1. With the Fermi level at the valence-band top, the formation energy came out at 1.84 eV at a charge of 0. A localised carrier's energy is from an orbital of the distorted cell without it, and moves with its band edge from r²SCAN to HSE06. Counted from the valence-band top, the runs put the level (+1/0) at 4.05 eV and the level (0/−1) at 4.61 eV.", "O₂ is taken as no richer than at 1000 K and 1 bar, and all else is at 0 K. With the Fermi level less than 2.21 eV above the valence-band top its energy is below zero, so it would form until it had pushed the Fermi level back. No growth is in equilibrium with so unstable a crystal. Its own atoms' chemical potentials are on average 0.05 eV higher than those that are used, and one element's may be many times that, which would shift the formation energies, but not the levels.", "Only the nearest neighbours are listed, so longer bonds may be left out. HSE06 often makes so wide a gap too narrow, by a few tenths of an eV or, in the widest, by over 2 eV, so levels may lie further from one edge or both than is given, and one just inside the true gap may be missed. The edges' error also passes into the formation energies of charged states, and of those with a shallow or localised carrier."], "on_the_method": {"known_error": "Twenty donors' levels were 0.15 eV from measured ones on average, but the seven deeper than 0.1 eV were 0.4 off and the worst 1.4; formation energies were 0.5 eV off for Schottky and Frenkel pairs, nearly all in halides, and a like calculation of neutral oxygen vacancies was 0.8 eV off."}}, "run_times": {"this_property": ["Our DFT code, r²SCAN single point (13 atoms, 60 k-points): 10 s on 4 vCPUs (Intel Xeon).", "Our DFT code, HSE06 single point with band energies (13 atoms, 32 k-points, bands at 2 k-points): 39 s on 16 vCPUs (Intel Xeon).", "Our DFT code, r²SCAN single point with band energies (13 atoms, 135 k-points, bands at 4 k-points): 15 s on 4 vCPUs (Intel Xeon).", "Our DFT code, r²SCAN DFPT Γ-point phonons, permittivity and Born charges with their ground state (13 atoms, 60 k-points, further k-points of its own for the field's response): 25 s on 16 vCPUs (AMD EPYC).", "pydefect, finite-size charge corrections, 17 runs: 2 s each on 4 vCPUs (Intel Xeon), summing to 34 s.", "Its runs, timed or not, include those on the perfect crystal, and any on an element, but not those behind its hull of competing phases."]}}